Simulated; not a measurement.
{"fragment": "H", "formula": "H", "covered_by": "N(CH3)2*, 5 in the cell, or 3.6 a nm²", "face": "Al₃Ta(110)", "about": "Part of a network of reactions for the thermal atomic layer deposition of Al3Ta on itself. The slab was cut from the crystal at rev-vdW-DF2's lattice (a = 3.846, c = 8.550 Å), and is 8.1 Å thick, with its lowest 57% of atoms held and Al outermost. In rev-vdW-DF2 it had the lowest surface energy of 23 endings of 9 low-index faces that aren't polar, each in its smallest cell, at chemical potentials midway between those of the film's equilibria with its two neighbouring solids. In rev-vdW-DF2's tests of this slab with Cl, CO and an adatom, a finer k-mesh than the energies' moved an energy of adsorption by up to 0.01 eV (0.7%), a wider cell (where the site was the same) by 0.01 eV (0.6%), and more held layers by 0.04 eV (2.3%), where the percentages are of those energies' mean size.", "method": "Plane-wave PAW DFT in our DFT code. rev-vdW-DF2 made the structures and vibrations, from starts that learned potentials proposed, and r²SCAN+rVV10, optB88-vdW and RPBE are single points on those structures. optB88-vdW is close kin to rev-vdW-DF2, so their agreement shows little. RPBE has no dispersion, so it binds large fragments too weakly, to the slab and to each other. A star marks what is adsorbed. Energies are electronic, with no zero-point energy unless they say so. PET-MAD ran with D3 dispersion. The slab is Al66Ta18, with its lowest 48 atoms held, in a cell of 1.40 nm² by 25 Å, with a dipole correction. Its k-mesh is 2×2 shifted for structures and 3×3 for energies, which are extrapolated from a Gaussian smearing of 0.2 eV. Each energy had a search for lower electronic states. rev-vdW-DF2's also tested for a magnet, and the other methods have spin only where it found one. In a bond or a structure the slab's atoms are marked (s) and the layer's (l), and z is from the slab's highest atom under the layer alone. Atoms count as bonded within 1.22 times the sum of their covalent radii plus 0.1 Å, and hollows of different stacking aren't told apart. Wavenumbers are with the slab held still, so by the reduced mass the stretch of a bond to one of its atoms is too low, by up to about half where that atom is much the lighter. The layer is held still too, so the stretch of a heavy atom's bond to one of its light atoms can be several times too low. The layer's copies are spectators, and whatever the equation names is added to them. Every structure has that same count, which stay whole on the slab but are arranged anew, and its energy is taken against the layer alone, as its own search arranged it, which needn't be the lowest way. What is added can squeeze the spectators into the rest of a small cell, which can cost more than on a wide face at this coverage. Only a metal atom that is added, bare or in a complex, may bond to spectators, and not if one of its ligands is their like. Any other bond to one counts as another species, and so as another step. Whether such a layer would form, or last at a process's temperature, isn't tested here.", "the_layer_alone_in_rev-vdW-DF2": {"copies_by_their_bonds": {"N to 2 Al": 5}}, "known_errors": ["Against 9 binding energies of H, O and small molecules on Ru, Rh and Ir, derived from measurements, the mean absolute error was 0.33 eV (29% of the mean size) in rev-vdW-DF2, 0.49 (43%) in r²SCAN+rVV10, 0.33 (29%) in optB88-vdW and 0.29 (25%) in RPBE. In rev-vdW-DF2, all of them were too strong. RPBE's error is mostly that of NH₃ and two alkanes, which it binds too weakly or not at all. In rev-vdW-DF2, 7 differences between them of over 0.2 eV (0.61 on average) were 25% off, and 100% had the right sign. So rev-vdW-DF2 missed our pass mark (0.2 eV and 25%, with differences under 50% off and 85% right in sign). Trends between faces are barely tested. No measured case had a halogen, a precursor or a large ligand, or was on Mo or a compound.", "That check is of clean faces. Among spectators only two values were checked, water's binding among O on Ru and CO's barrier to burning among O on Rh (with 0.44 of a layer, against the measured 0.5), and the mean absolute error was 0.18 eV (20% of the mean size) in rev-vdW-DF2, 0.33 (37%) in r²SCAN+rVV10, 0.18 (21%) in optB88-vdW and 0.27 (30%) in RPBE. These are too few for a pass.", "A lower arrangement may exist. A fragment that is no step's reactant has seldom had such a start.", "Of 161 random states and tops on covered faces, a search twice as long from another seed found one lower by over 0.1 eV for 29 (18%), by 1.12 eV at most, and only a higher one for 25. It found one for 1 of the 2 that had none.", "In 14 random cases with no spin in the narrower cells, VASP's r²SCAN+rVV10 gave the saddles' heights over their two ends within 0.008 eV of this program's on average (1.0% of their mean size), and 0.04 eV at worst."], "search": "The learned potential PET-MAD relaxed 68 starts, and then 32 changes to the lowest. Another learned potential relaxed the lowest again. DFT relaxed 5 of the proposed structures.", "reaction": "0.5 H2(g) → H*", "its_energy_eV": {"covered": {"rev-vdW-DF2": -0.32, "r²SCAN+rVV10": -0.39, "optB88-vdW": -0.3, "RPBE": -0.16, "range": "0.23 eV, 79% of their mean size (0.09 eV without RPBE)", "signs": "agree"}, "clean": {"rev-vdW-DF2": 0.06, "r²SCAN+rVV10": 0.05, "optB88-vdW": 0.05, "RPBE": 0.14}}, "rise_from_the_clean_face_eV": {"rev-vdW-DF2": -0.38, "r²SCAN+rVV10": -0.44, "optB88-vdW": -0.35, "RPBE": -0.31, "range": "0.13 eV, 35% of their mean size (0.09 eV without RPBE)", "signs": "agree"}, "in_rev-vdW-DF2": {"bonded": "H to 1 Al and 1 Ta", "bonded_on_the_clean_face": "H to 2 Al", "bonds_to_the_slab_Å": {"H1–Ta(s)": [1.83], "H1–Al(s)": [1.9]}, "bader_charge_e": -0.66, "work_function_eV": {"the_layer_alone": 3.1, "with_it": 3.05}, "wavenumbers_cm-1": "380 720 1689", "to_the_nearest_spectators_Å": ["H1–H(l) 1.95", "H1–H(l) 2.58", "H1–H(l) 3.68"], "structure_Å": "H1 0.00 0.00 0.26; Ta(s) -0.58 -0.52 -1.39; Al(s) 0.73 1.74 0.03; H(l) -0.73 -0.11 2.07; H(l) 2.10 -0.42 1.70; H(l) -3.32 -0.49 1.78"}, "run_times": ["a search for a fragment's layers with the learned potential PET-MAD (174 atoms): 5,022 s on 16 vCPUs (AMD EPYC).", "anneals by molecular dynamics, and relaxations with a learned potential, and not DFT (129 atoms): 74 s on one shared H100.", "relaxations with a learned potential, and not DFT, 2 runs (129 to 130 atoms): 1 s each on one shared H100.", "rev-vdW-DF2 relaxation of a slab in our DFT code, 9 runs (129 to 130 atoms): 96 to 221 s each on 16 vCPUs (AMD EPYC, Intel Xeon).", "rev-vdW-DF2 single point on a slab in our DFT code, with a search for lower electronic states, 3 runs (129 to 130 atoms): 54 to 795 s each on 16 vCPUs (AMD EPYC, Intel Xeon).", "a search for a fragment's poses with the learned potential PET-MAD (85 atoms): 38 s on 16 vCPUs (Intel Xeon).", "a search for a fragment's poses among spectators with the learned potential PET-MAD (130 atoms): 571 s on 16 vCPUs (Intel Xeon).", "r²SCAN+rVV10 single point on a slab in our DFT code, with a search for lower electronic states, 2 runs (129 to 130 atoms): 218 to 610 s each on 16 vCPUs (AMD EPYC, Intel Xeon).", "optB88-vdW single point on a slab in our DFT code, with a search for lower electronic states, 2 runs (129 to 130 atoms): 62 to 107 s each on 16 vCPUs (AMD EPYC, Intel Xeon).", "RPBE single point on a slab in our DFT code, with a search for lower electronic states, 2 runs (129 to 130 atoms): 35 to 56 s each on 16 vCPUs (AMD EPYC).", "rev-vdW-DF2 force constants of an adsorbate by finite differences in our DFT code (130 atoms): 96 s on 16 vCPUs (AMD EPYC)."]}